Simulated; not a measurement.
{"formula": "Y2NiPt2", "space_group": "Immm", "property": "magnetic ground state among collinear orders", "method": {"name": "r²SCAN", "program": "dft", "known_error": "On metals of V to Ni other than oxides and halides in our tests, it told rightly whether a magnet has a net moment or is an antiferromagnet in 82 of 96, made strong magnets' net moments 14% too large on average, and gave moments to 13 of 22 that have no magnetic order. Its competing phases and elements may have used any of our builds. Put on one zero, their energies agreed within 0.13 meV per atom in nine of ten, but about one magnetic run in fifty ended in another state."}, "notes": ["The moments are spins alone, and a site's is that within a sphere whose radius is about 0.4 of its atom's shortest bond.", "The values with spin–orbit coupling rest on a further run, with no atom moved and the spins started along c. All the others leave it out.", "Moments that are too large can reverse the polarisation's sign, as they do in iron.", "In our tests r²SCAN made most magnetic metals' net moments too large, a few by over half. A weak moment can be several times too large, and even a large one may not be real."], "caution": "Some of these results are doubtful; see the notes after them.", "values": {"magnetic_order": "ferromagnetic", "kind_of_order_is_decided_in_this_method": false, "net_moment_μB_per_formula_unit": 0.4, "magnetisation_T": 0.048, "site_moments_μB": {"Ni": 0.39, "Pt": 0.03}, "spin_polarisation_at_fermi_level_percent": -6, "with_spin_orbit": {"sizes_of_spin_moments_μB": {"Ni": 0.37}, "net_spin_moment_μB_per_formula_unit": 0.37}, "without_it_on_the_same_k_points": {"sizes_of_spin_moments_μB": {"Ni": 0.39}, "net_spin_moment_μB_per_formula_unit": 0.4}, "list_of_orders": [{"order": "spins opposed in all of the Ni–Ni pairs at 5.44 Å", "energy_meV_per_magnetic_atom": -1.6}, {"order": "parallel spins", "energy_meV_per_magnetic_atom": 0}, {"order": "spins opposed in half of the Ni–Ni pairs at 5.44 Å (0.3 μB on Ni)", "energy_meV_per_magnetic_atom": 3.2}, {"order": "no moments", "energy_meV_per_magnetic_atom": 3.5}]}, "structure": {"cell": {"a": 4.266, "b": 5.574, "c": 8.312}, "sites": [["Y", "4i", 0, 0, 0.303], ["Ni", "2b", 0, 0.5, 0.5], ["Pt", "4g", 0, 0.2538, 0]], "relaxed_in": "r²SCAN", "starting_structure": "a calculated one from the Alexandria database"}, "ground_state": {"method": "r²SCAN", "program": "dft", "energy_above_hull_meV_per_atom": 105}, "notes_on_the_results": {"notes": ["By their coarse meshes of k-points, the list's energies can be several meV off.", "The polarisation is averaged over about 0.1 eV, and is negative since it favours the minority spin.", "The magnetic order is undecided, since the lowest states are too close to rank with confidence. One of them has opposed spins and no net moment, and the values are for another. DFT often gives a metal weak moments that the real one lacks, so this one's may not be real.", "This is the lowest state found from six collinear starts. The list's distances and energies, per Ni, are from rougher runs with fewer k-points, on the structure relaxed from parallel spins. With the full k-points, and relaxed only where that promised a gain, the best other state lies 1.3 meV per Ni higher."]}}